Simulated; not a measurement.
{"formula": "AgCoO2", "space_group": "P6_3/mmc", "property": "point defect", "of": {"defect": "Ni on Co's site"}, "method": {"name": "HSE06 supercell at one k-point, with the atoms held where r²SCAN left them after a search in PBEsol, and corrected for its size", "program": "VASP 6.6.1, with our DFT code for the band gap and the permittivities, and pydefect 0.10.1 for the correction", "known_error": "Twelve levels of V to Ni in five semiconductors, none an oxide or halide, lay 0.2 eV too near the valence band on average and up to 0.75."}, "notes": ["Charges from +1 to −3 were calculated, in a supercell of 144 atoms whose images lie 8.6 Å apart. There, at one mean-value k-point, away from Γ, VASP relaxed 25 defect structures with PBEsol, and then, with r²SCAN, the best at each charge that the defect held. A relaxation stops, often at its first step in the second functional, once it is predicted to gain under 4 meV more in the first or 8 meV in the second, and that gain is counted. One that runs out of steps may have up to 50 meV left. The size correction (after Kumagai and Oba) uses a static permittivity of 11.2 to 13.1 by axis.", "VASP then ran HSE06 on four of the defect's structures and on the perfect cell, with the atoms held. Those are the states that were stable in r²SCAN or might become so, with any other spin that lay lowest in PBEsol but that neither of the two could hold, and the hybrid hasn't tested any other charge. The valence-band top is the perfect cell's highest level, moved by r²SCAN's step from its k-point to the true top, and the gap of 2.8 eV is HSE06's by our DFT code.", "Where Ni has a partly filled d or f shell, its levels are less sure, since its structures and spins come from semilocal functionals, and a hybrid too can misplace such a shell.", "Only the nearest neighbours are listed, so longer bonds may be left out. The host's Co may turn high-spin beside a defect, which wasn't sought, so lower states may have been missed.", "HSE06 may make the gap of a non-magnetic compound of Co far too wide, as it does pyrite's by over 1 eV, so levels may lie nearer one edge or both than is given.", "The remaining notes are on the crystal's structure and ground state.", "r²SCAN puts Cu's and Ag's filled d levels too high, so such a compound's gap is typically 0.8 to 1.5 eV too narrow, and can close."], "values": {"host_band_gap_eV": 2.76, "stable_charges": [1, 0, -1], "transition_levels": [{"charges": "+1/0", "above_valence_band_eV": 0.4, "below_conduction_band_eV": 2.36}, {"charges": "0/-1", "above_valence_band_eV": 1.38, "below_conduction_band_eV": 1.38}]}, "structure": {"cell": {"a": 2.859, "c": 24.565}, "sites": [["Ag", "2a", 0, 0, 0], ["Ag", "2c", "1/3", "2/3", 0.25], ["Co", "4f", "1/3", "2/3", 0.625], ["O", "4e", 0, 0, 0.0861], ["O", "4f", "1/3", "2/3", 0.1639]], "relaxed_in": "r²SCAN", "starting_structure": "a calculated one from the Materials Project"}, "ground_state": {"method": "r²SCAN", "program": "our DFT code", "energy_above_hull_meV_per_atom": 0, "magnetic_order": "none"}, "notes_on_the_results": {"notes": ["As the Fermi level rises through the gap, the defect's charge goes from +1 to 0, then −1. (+1/0) lies 0.40 eV above the valence-band top and 2.36 eV below the conduction-band bottom. (0/−1) lies 1.38 eV above the valence-band top and 1.38 eV below the conduction-band bottom.", "Counting from the valence-band top, the study from r²SCAN's energies, in the same gap, has (+1/0) at 1.27 eV; (0/−1) at 1.77 eV.", "At a charge of −1, with two unpaired electrons and 85% of the atoms' spin on one Ni, it has 6 O at 1.99 Å, where Co had 6 O at 1.91 Å. At a charge of 0, with one unpaired electron and 76% of the atoms' spin on one Ni, it has 6 O at 1.92 to 2.01 Å, where Co had 6 O at 1.91 Å. At a charge of +1, it has 6 O at 1.91 Å, where Co had 6 O at 1.91 Å.", "In HSE06 some of the charge is in a band at a charge of −3, so that state is left out.", "These further numbers aren't settled. A state at a charge of −3 isn't counted, since some of the charge is in a band. If it is counted, then by HSE06's own states, at +1, 0, −1 and −3, (−1/−3) lies 0.23 eV below the conduction-band bottom. The energy of so spread an electron depends on the cell. At its one k-point, the perfect crystal's lowest empty level lies 0.23 eV above the conduction-band bottom, and the electron gains up to 0.08 eV by exchange with itself."]}, "run_times": {"this_property": ["Our DFT code, r²SCAN single point (16 atoms, 64 k-points): 5 s on 4 vCPUs (AMD EPYC).", "Our DFT code, HSE06 single point with band energies (16 atoms, 200 k-points, bands at 4 k-points): 2.2 min on 16 vCPUs (Intel Xeon).", "Our DFT code, r²SCAN single point with band energies (16 atoms, 200 k-points, bands at 4 k-points): 9 s on 4 vCPUs (AMD EPYC).", "Our DFT code, r²SCAN DFPT Γ-point phonons, permittivity and Born charges with their ground state (16 atoms, 242 k-points, further k-points of its own for the field's response): 3.3 min on 16 vCPUs (Intel Xeon).", "pydefect, finite-size charge corrections, 28 runs: 2 to 4 s each on 4 vCPUs, summing to 69 s.", "Its runs, timed or not, include those on the perfect crystal, and the semilocal search for the defect's structures."]}}